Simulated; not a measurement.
{"formula": "Li2PtH6", "space_group": "Fm-3m", "property": "point defect", "of": {"defect": "interstitial Li"}, "method": {"name": "r²SCAN supercell at one k-point, searched from several starting structures in PBEsol, corrected for its size, and set against HSE06's band edges", "program": "VASP 6.6.1, with our DFT code for the band edges and the permittivity, and pydefect 0.10.1 for the correction"}, "notes": ["Charges from +1 to −1 were calculated, in a supercell of 72 atoms whose images lie 9.5 Å apart. There, at one mean-value k-point, away from Γ, VASP relaxed seven defect structures with PBEsol, and then, with r²SCAN, the best at each charge that the defect held. A relaxation stops, often at its first step in the second functional, once it is predicted to gain under 4 meV more in the first or 8 meV in the second, and that gain is counted. One that runs out of steps may have up to 50 meV left. The size correction (after Kumagai and Oba) uses a static permittivity of 12.3.", "This method can miss carriers that trap themselves on low-spin Co in its oxides, so it may miss one on Pt here, and a shallow level may in truth be deep.", "Only its likeliest places were calculated, so a lower one may have been missed. Only the nearest neighbours are listed, so longer bonds may be left out. In such a compound of Pt, HSE06's gap may be too wide as well as too narrow, and the levels' depths err with it. The edges' error also passes into the formation energies of charged states, and of those with a shallow or localised carrier.", "The remaining notes are on the crystal's structure and ground state.", "The gap in r²SCAN is typically 20 to 30% too narrow, by our tests."], "caution": "Some of these results are doubtful; see the notes after them.", "values": {"host_band_gap_eV": 3.9, "stable_charges": [1, 0], "transition_levels": [{"charges": "+1/0", "above_valence_band_eV": 3.86, "below_conduction_band_eV": 0.03, "kind": "shallow donor"}], "formation_energy_with_fermi_level_at_valence_band_top_eV": {"+1": -2.55, "0": 1.31}, "formation_energy_with_fermi_level_in_mid_gap_eV": -0.6, "growth_for_these_energies": {"chemical_potentials_from_elements_at_0_K_eV": {"Li": -0.74}, "in_equilibrium_with": ["solid Li₂PtH₄ from our own calculations", "solid LiH from the Materials Project"]}, "opposite_growth": {"chemical_potentials_from_elements_at_0_K_eV": {"Li": -1.2}, "in_equilibrium_with": ["solid Li₂PtH₄ from our own calculations", "solid LiPt₃ from Alexandria"], "adds_to_formation_energy_eV": 0.46}}, "structure": {"cell": {"a": 6.692}, "sites": [["Li", "8c", 0.25, 0.25, 0.25], ["Pt", "4a", 0, 0, 0], ["H", "24e", 0.2436, 0, 0]], "relaxed_in": "r²SCAN", "starting_structure": "a calculated one from the Materials Project"}, "ground_state": {"method": "r²SCAN", "program": "our DFT code", "energy_above_hull_meV_per_atom": 0, "magnetic_order": "none"}, "notes_on_the_results": {"notes": ["Aligned by the mean electrostatic potential, HSE06's valence-band top lies 0.37 eV below r²SCAN's, and its conduction-band bottom 0.23 eV above r²SCAN's, whose gap is 3.30 eV with the supercell's settings. These values leave out spin–orbit coupling, which narrows the ground state's gap by 0.06 eV. Unless it is said below, a deep level stays put while those edges move, so its depth changes by that edge's shift.", "The level (+1/0) is shallow: no deeper state of its electron was found by a search that began in PBEsol, and a hydrogen-like model with a calculated band mass of 0.38 free-electron masses binds it by roughly 0.034 eV. No negative state was found to be stable in the gap (though the crossing (+1/−1) lies only 0.23 eV inside the conduction band).", "At a charge of +1, it has 6 H at 1.76 Å.", "At a charge of −1 it or the atoms near it can rearrange, but the best such structure that was found misses being stable by 0.49 eV where it comes nearest: it has 6 H at 1.74 to 1.79 Å.", "By these energies the crystal can't form from H₂ at 1000 K and 1 bar (−0.71 eV for H), so the growth that needs the least of that gas is taken, whether or not it is the best. From its element at 0 K, whatever else that would form, it costs 0.74 eV less.", "These numbers aren't settled, and are only for information. With the Fermi level at the valence-band top, the formation energy came out at 5.70 eV at a charge of −1.", "With the Fermi level less than 2.55 eV above the valence-band top its energy is below zero, so it would form until it had pushed the Fermi level back."], "on_the_method": {"known_error": "This sort of defect wasn't checked systematically, but donors' levels deeper than 0.1 eV were 0.4 eV from measured ones on average, and anion vacancies' 0.6 eV; formation energies were 0.5 eV off for Schottky and Frenkel pairs, nearly all in halides, and a like calculation of neutral oxygen vacancies was 0.8 eV off."}}, "run_times": {"this_property": ["Our DFT code, HSE06 single point with band energies (9 atoms, 4×4×4 k-mesh, bands at 2 k-points): 4 s on 16 vCPUs (Intel Xeon).", "Our DFT code, r²SCAN single point with band energies (9 atoms, 6×6×6 k-mesh, bands at 4 k-points): 3 s on 4 vCPUs (AMD EPYC).", "Our DFT code, r²SCAN DFPT Γ-point phonons, permittivity and Born charges with their ground state (9 atoms, 5×5×5 k-mesh, 6×6×6 k-mesh for the field's response in a reduced basis, 10×10×10 k-mesh for the sum of the electric susceptibility): 71 s on 4 vCPUs (Intel Xeon).", "pydefect, finite-size charge corrections, 7 runs: 2 to 3 s each on 4 vCPUs (AMD EPYC), summing to 16 s.", "Its runs, timed or not, include those on the perfect crystal, and any on an element, but not those behind its hull of competing phases."]}}